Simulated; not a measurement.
{"formula": "Ag6W3O8(TeO3)4", "space_group": "C2/c", "property": "band gap under pressure", "method": {"name": "r²SCAN, from cells of slightly less and more volume with the shape and atoms relaxed, at 0 K", "program": "dft", "known_error": "In our tests of r²SCAN on nine mostly stiff crystals without moments, the gap's dE/d ln V was on average 1.0 eV from the measured one and its dE/dP 7 meV per GPa, though a soft crystal's error per GPa can be many times that."}, "notes": ["The slopes leave out spin–orbit coupling, which can change them.", "The remaining notes are on the crystal's structure and ground state.", "r²SCAN puts Cu's and Ag's filled d levels too high, so such a compound's gap is typically 0.8 to 1.5 eV too narrow, and can close.", "With spin–orbit coupling a gap in r²SCAN is usually too narrow, so it needn't be nearer the real one than the gap without."], "caution": "Some of these results are doubtful; see the notes after them.", "structure": {"cell": {"a": 29.822, "b": 6.733, "c": 9.532, "beta": 91.77}, "sites": [["Ag", "8f", 0.0289, 0.1014, 0.4054], ["Ag", "8f", 0.1062, 0.15, 0.7025], ["Ag", "8f", 0.1846, 0.1819, 0.9814], ["W", "4e", 0, 0.5645, 0.25], ["W", "8f", 0.1648, 0.3074, 0.344], ["Te", "8f", 0.08, 0.3584, 0.037], ["Te", "8f", 0.2293, 0.3687, 0.6455], ["O", "8f", 0.0296, 0.3053, 0.1482], ["O", "8f", 0.0329, 0.2726, 0.6518], ["O", "8f", 0.0463, 0.4968, 0.8893], ["O", "8f", 0.0828, 0.1156, 0.9465], ["O", "8f", 0.1248, 0.1861, 0.2304], ["O", "8f", 0.1473, 0.4392, 0.8369], ["O", "8f", 0.1499, 0.2374, 0.5163], ["O", "8f", 0.2075, 0.367, 0.1743], ["O", "8f", 0.2091, 0.0567, 0.336], ["O", "8f", 0.2278, 0.4119, 0.4474]], "relaxed_in": "r²SCAN", "starting_structure": "a measured one from the Crystallography Open Database"}, "values": {"gap_slope_with_pressure_meV_per_GPa": -16.8, "gap_slope_with_log_volume_eV": 0.86, "least_direct_gap_slope_with_log_volume_eV": 0.67, "hydrostatic_bulk_modulus_GPa": 51.1}, "ground_state": {"method": "r²SCAN", "program": "dft", "energy_above_hull_meV_per_atom": 10, "band_gap_eV": 2.8, "band_gap_with_spin_orbit_eV": 2.69, "magnetic_order": "none"}, "notes_on_the_results": {"notes": ["With 2% less and more volume (steps of 0.02 in ln V), and the shape and atoms relaxed, the pressure changes by +1.07 and −0.97 GPa, which is a bulk modulus of 51.1 GPa. Each 1% of volume changes a by 0.38%, b by 0.38% and c by 0.23%, and the angles too.", "The r²SCAN gap changes by −20 meV when squeezed and by +14 meV when stretched, so dE/d ln V is 0.86 eV and dE/dP is −16.8 meV per GPa.", "The least direct gap changes by −12 meV when squeezed and by +14 meV when stretched, so its dE/d ln V is 0.67 eV and its dE/dP is −13.1 meV per GPa.", "Its elastic constants didn't settle whether the structure is mechanically stable, and these results are for it with its symmetry kept.", "A slope of under 1 eV in the volume is within the method's error, so even its sign is unsure.", "The remaining notes are on the crystal's structure and ground state.", "The ground state's band edges weren't searched for again with spin–orbit coupling, so its gap with that may be too wide."]}, "run_times": {"this_property": ["r²SCAN relaxation in a fixed cell, 7 runs (66 atoms, 48 k-points): from 64 s (6 steps) to 5.0 min (10 steps) on 16 vCPUs, summing to 24 min.", "r²SCAN single point with band energies, 3 runs (66 atoms, 15 k-points): from 59 s to 76 s (both of those: bands at 41 k-points) on 16 vCPUs (Intel Xeon), summing to 3.5 min.", "Together these used 7.3 vCPU-hours."]}}